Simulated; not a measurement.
{"formula": "Sr5Sn2Sb", "space_group": "I4/mcm", "property": "magnetic ground state among collinear orders", "method": {"name": "r²SCAN", "program": "dft", "known_error": "On insulators without a U in our tests, it told rightly whether a magnet has a net moment or is an antiferromagnet in 124 of 135, missed measured ordered moments by 0.4 μB on average, and gave an order to 9 of 22 that really have none. Its competing phases and elements may have used any of our builds. Put on one zero, their energies agreed within 0.13 meV per atom in nine of ten, but about one magnetic run in fifty ended in another state."}, "notes": ["The moments are spins alone, and a site's is that within a sphere whose radius is about 0.4 of its atom's shortest bond.", "A label such as Sr2 counts that element's sites, in the structure's order.", "The values leave out spin–orbit coupling."], "caution": "Some of these results are doubtful; see the notes after them.", "values": {"magnetic_order": "antiferromagnetic", "kind_of_order_is_decided_in_this_method": true, "net_moment_μB_per_formula_unit": 0.0, "site_moments_μB": {"Sr2": [0.05, -0.05], "Sb": [0.03, -0.03]}, "list_of_orders": [{"order": "the ground state's order (spins opposed in none of the Sr2–Sr2 pairs at 3.88 Å and all at 4.62 Å)", "energy_meV_per_magnetic_atom": -4.9}, {"order": "spins opposed in half of the Sr2–Sr2 pairs at 3.88 Å and half at 4.62 Å", "energy_meV_per_magnetic_atom": -4.1}, {"order": "spins opposed in all of the Sr2–Sr2 pairs at 3.88 Å and all at 4.62 Å", "energy_meV_per_magnetic_atom": -3.2}, {"order": "parallel spins", "energy_meV_per_magnetic_atom": 0}]}, "structure": {"cell": {"a": 8.632, "c": 15.901}, "sites": [["Sr", "4c", 0, 0, 0], ["Sr", "16l", 0.1699, 0.6699, 0.1448], ["Sn", "8h", 0.3779, 0.8779, 0], ["Sb", "4a", 0, 0, 0.25]], "relaxed_in": "r²SCAN", "starting_structure": "a calculated one from the Alexandria database"}, "ground_state": {"method": "r²SCAN", "program": "dft", "energy_above_hull_meV_per_atom": 6}, "notes_on_the_results": {"notes": ["By their coarse meshes of k-points, the list's energies can be several meV off.", "Spins are parallel out to 4.53 Å, and opposed in all of the Sr2–Sr2 pairs at 4.61 Å and in none of the Sb–Sb pairs at 6.10 Å. Each spin is spread over several atoms or lies between them. The spin density's absolute value adds up to 0.91 μB per formula unit, and the moments within atomic spheres, without their signs, to 0.21. The state that counts as parallel spins has a net moment of 0.98 μB per formula unit.", "This is the lowest state found from 14 collinear starts. The list's distances and energies, per magnetic atom, are from rougher runs with fewer k-points, on the structure relaxed from parallel spins. With the two compared states relaxed and with the full k-points, this state lies 5.0 meV per magnetic atom below parallel spins. Most of the moment lies outside the spheres of the atoms that count as magnetic, so these energies aren't couplings between those atoms' spins. The list leaves out the starts that lost their opposed spins, or that were compared only on other k-points. In the list, the state at 0 is a metal. The atoms that count as magnetic here are 4/5 of the Sr and all of the Sb.", "The ground state's band edges weren't searched for again with spin–orbit coupling, so its gap with that may be too wide."]}}